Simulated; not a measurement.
{"formula": "ScCo2Ge2", "space_group": "I4/mmm", "property": "electric field gradients and quadrupole couplings", "method": {"name": "r²SCAN", "program": "dft", "known_error": "In our tests on 74 crystals, none a known magnet or with a U, 83 quadrupole couplings lay typically 10% from the measured ones, but small ones can be far off, and in four salts with nearly degenerate d orbitals Fe's Mössbauer splittings were mostly 1.6 to 3 times too large."}, "notes": ["The gradients are for atoms at rest. Vzz is the tensor's principal value of largest size. A coupling is the size of eQVzz/h, for the isotope's tabulated quadrupole moment Q (Stone, IAEA, INDC(NDS)-0833, 2021).", "The gradients are those of the magnetic state, whose order, uneven filling of the orbitals or slight distortion can give a site a gradient or an asymmetry that the structure's symmetry forbids. Where it makes a site's atoms differ, the largest is given. An NQR line leaves out the hyperfine field of that order, which would split it.", "The remaining notes are on the crystal's structure and ground state.", "r²SCAN puts the magnetic metals Cr, Fe and Co too low in energy beside many of their compounds, so one that has been made can seem unstable, most of all where that element is among its competing phases."], "caution": "Some of these results are doubtful; see the notes after them.", "structure": {"cell": {"a": 3.824, "c": 9.966}, "sites": [["Sc", "2a", 0, 0, 0], ["Co", "4d", 0, 0.5, 0.25], ["Ge", "4e", 0, 0, 0.3766]], "relaxed_in": "r²SCAN", "starting_structure": "a calculated one from the Open Quantum Materials Database"}, "values": {"sites": {"Sc": {"Vzz_1e21_V_per_m2": -0.96, "asymmetry": 0.0, "Vzz_axis": "along c", "isotope": "45Sc", "quadrupole_coupling_size_MHz": 5.1, "highest_NQR_line_MHz": 1.09}, "Co": {"Vzz_1e21_V_per_m2": -1.48, "asymmetry": 0.0, "isotope": "59Co", "quadrupole_coupling_size_MHz": 15.0, "highest_NQR_line_MHz": 3.22}, "Ge": {"Vzz_1e21_V_per_m2": 4.92, "asymmetry": 0.0, "isotope": "73Ge", "quadrupole_coupling_size_MHz": 23.3, "highest_NQR_line_MHz": 3.88}}}, "ground_state": {"method": "r²SCAN", "program": "dft", "energy_above_hull_meV_per_atom": 16, "magnetic_order": "antiferromagnetic", "kind_of_order_is_decided_in_this_method": false}, "notes_on_the_results": {"notes": ["At Co and Ge, a coarser mesh of k-points may change the gradient by up to a quarter, or by 0.04 × 10²¹ V/m² where it is small.", "The remaining notes are on the crystal's structure and ground state.", "The magnetic order is undecided, since the lowest states are too close to rank with confidence. DFT often gives a metal weak moments that the real one lacks, so this one's may not be real."]}, "run_times": {"this_property": ["r²SCAN single point with electric field gradients, 2 runs (10 atoms, spin-polarised): 59 s (1,296 k-points) and 75 s (2,700 k-points) on 16 vCPUs (AMD EPYC)."]}}